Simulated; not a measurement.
{"formula": "MnCoSi", "space_group": "Pnma", "property": "phonon-limited electrical resistivity", "method": {"name": "Harmonic phonons and their coupling to each spin's electrons by linear response in PBEsol, without spin–orbit coupling, and then the Boltzmann equation with the spins held in the ground state's order, whose result our own script scales to the converged plasma energies", "program": "dft", "known_error": "It leaves out magnons and disorder of the spins, and in our tests it gave 0.24 to 0.79 times the measured resistivities of seven magnets that are ordered at 300 K, and Fe's current a polarisation of 21%, against 77% measured in a film (arXiv:2412.20531)."}, "notes": ["The mesh of phonons stands for a supercell 11 Å wide.", "The resistivity that is given without an axis is the inverse of the conductivity's mean over directions, any mean free path is a mean too, and each plasma energy a root mean square.", "Magnons and disorder of the spins are left out. They add to the resistivity and mix the two spins' currents, the more so the nearer the ordering temperature is, which isn't calculated here.", "A magnet's phonons are interpolated plainly, with no correction from the mesh for the Fermi surface, which can put λ a fifth or more off.", "These numbers are for spins that are held in order, which can itself make directions differ. If the real crystal orders only below 300 K, or not at all, then at 300 K its current isn't polarised, and any disordered moments may scatter more than the phonons do.", "It's in PBEsol since we don't run r²SCAN's linear response on magnets.", "The remaining notes are on the crystal's structure and ground state.", "r²SCAN can give a metal moments that are too large, or that the real one lacks, and can choose the wrong order.", "r²SCAN's large moments on Mn made several metals' volumes over 5% too large in our tests."], "caution": "Some of these results are doubtful; see the notes after them.", "structure": {"cell": {"a": 5.764, "b": 3.705, "c": 6.743}, "sites": [["Mn", "4c", 0.0165, 0.25, 0.1872], ["Co", "4c", 0.1615, 0.25, 0.5581], ["Si", "4c", 0.2757, 0.25, 0.8784]], "relaxed_in": "r²SCAN", "starting_structure": "a measured one from the Crystallography Open Database"}, "values": {"resistivity_300K_microohm_cm": 56, "resistivity_by_axis_300K_microohm_cm": {"a": 71, "b": 46, "c": 55}, "current_weighted_mean_free_path_300K_nm": 5.8, "currents_spin_polarisation_towards_the_majority_percent": 72, "largest_size_of_that_polarisation_along_any_direction_percent": 84, "carriers_by_spin": {"majority": {"plasma_energy_eV": 1.8, "states_at_fermi_level_per_eV_per_atom": 0.28, "electron_phonon_coupling_lambda": 0.2, "transport_electron_phonon_coupling": 0.2}, "minority": {"plasma_energy_eV": 1.6, "states_at_fermi_level_per_eV_per_atom": 0.59, "electron_phonon_coupling_lambda": 0.88, "transport_electron_phonon_coupling": 0.94}}}, "ground_state": {"method": "r²SCAN", "program": "dft", "energy_above_hull_meV_per_atom": 0, "magnetic_order": "ferromagnetic"}, "notes_on_the_results": {"notes": ["The values aren't for the structure given, but for the one to which it relaxes again in PBEsol, where its volume is 4.9% smaller and its cell's proportions change by 3%. The moments within its atoms' spheres are 22% below the ground state's, and its net moment is 3.22 μB per formula unit, against the ground state's 3.96.", "The current is shared between the spins by Ziman's formula, as if only phonons scattered, and no collision flipped a spin. Its polarisation is then +72% in the mean over directions, and runs from +59% to +84% with the direction.", "Any mean free path isn't scaled to the converged plasma energies, and its convergence wasn't checked. With an eighth of the points on the mesh for the Fermi surface, the resistivity differs by up to 4%. For any spin that carries much of the current, the full mesh's density of states is within 3% of the converged one. The phonons' own mesh wasn't refined. At q = (0, 0, 0.5), q = (0, 0.5, 0.5), q = (0.5, 0, 0) and q = (0.5, 0.5, 0) in the reciprocal axes of the cell that is given, where a distortion would double the primitive cell, the phonons are merely interpolated, so an instability there could be missed."]}, "run_times": {"this_property": ["PBEsol single point, 2 runs (12 atoms, spin-polarised): 7 s (72 k-points) and 31 s (660 k-points) on 4 vCPUs.", "PBEsol relaxation (12 atoms, 280 k-points, spin-polarised, 6 steps): 67 s on 4 vCPUs (Intel Xeon Platinum 8259CL).", "PBEsol DFPT electron–phonon coupling with its ground state and Boltzmann resistivity (12 atoms, 216 k-points, 8-point q-mesh, 4,096-point fine k- and q-mesh, spin-polarised): 45 min on 60 vCPUs (Intel Xeon).", "Together these used 45 vCPU-hours."]}}